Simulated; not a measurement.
{"formula": "CsGeCl3", "space_group": "R3m", "property": "the band gap in LAK, TASK, mTASK or HLE17, semilocal stand-ins for a hybrid", "method": {"name": "a meta-GGA made for gaps, starting from the crystal as relaxed in r²SCAN+rVV10", "program": "VASP 6.6.1", "settings": {"functional": "HLE17"}, "run_in": "HLE17", "in_general": "Each meta-GGA is self-consistent on the ground state's structure and magnetic order, without spin–orbit coupling. Against measured gaps, our mean signed errors for s–p semiconductors and for insulators over 4.5 eV were: TASK +0.1 and −0.5 eV, mTASK +0.4 and +0.5, LAK −0.2 and −2.4, HLE17 −0.3 and −1.7, and r²SCAN −0.6 and −2.5. All were low for oxides with empty d shells, and TASK averaged −0.7 in oxides and fluorides. VASP gives the levels, and our own scripts find the band edges. Any check in GPAW calls Libxc through a wrapper of our own for LAK and HLE17, and makes some of its PAW files afresh.", "caveats": ["HLE17's authors scaled its exchange and correlation empirically, partly to match semiconductors' measured band gaps, and this crystal may have been among those used."]}, "structure": {"cell": {"a": 7.573, "c": 9.294}, "sites": [["Cs", "3a", 0, 0, 0], ["Ge", "3a", 0, 0, 0.4859], ["Cl", "9b", 0.1534, 0.8466, 0.3485]], "relaxed_in": "r²SCAN+rVV10", "starting_structure": "a calculated one from the Materials Project"}, "values": {"band_gap_in_HLE17_in_eV": 2.68, "excess_of_the_least_direct_gap_over_the_band_gap_in_HLE17_in_eV": 0}, "notes_on_the_results": {"notes": ["Band gap in HLE17, by VASP, on the structure that r²SCAN+rVV10 gave: 2.68 eV, direct, at the zone-boundary point k = (0, 0, 1.5). Here k is in the reciprocal axes of the conventional cell.", "Band gap in r²SCAN+rVV10 itself, by our DFT code in the ground state: 1.99 eV, direct, at the zone-boundary point k = (0, 0, 1.5)."]}, "run_times": {"this_calculation": ["VASP, HLE17 ground state and band-edge search (5 atoms, 54 k-points): 1.9 min on 16 vCPUs (AMD EPYC)."]}}